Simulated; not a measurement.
{"step": "RuO(PhEt)* → Ru(PhEt)* + O*", "abbreviations": {"PhEt": "ethylbenzene, C8H10"}, "face": "Ru(0001)", "about": "Part of a network of reactions for the thermal atomic layer deposition of Ru on itself. The slab was cut from the crystal at rev-vdW-DF2's lattice (a = 2.711, c = 4.276 Å), and is 6.4 Å thick, with its lowest 50% of atoms held. In rev-vdW-DF2's tests of this slab with Cl, CO and an adatom, a finer k-mesh than the energies' moved an energy of adsorption by up to 0.01 eV (0.5%), a wider cell (where the site was the same) by 0.01 eV (0.6%), and more held layers by 0.07 eV (3.3%), where the percentages are of those energies' mean size.", "method": "Plane-wave PAW DFT in our DFT code. rev-vdW-DF2 made the structures and vibrations, from starts that learned potentials proposed, and r²SCAN+rVV10, optB88-vdW and RPBE are single points on those structures. optB88-vdW is close kin to rev-vdW-DF2, so their agreement shows little, and RPBE has no dispersion, so it binds large fragments too weakly. A star marks what is adsorbed. Each fragment is alone in its cell on a clean face, where a film that grows is crowded and rough. Energies are electronic, with no zero-point energy unless they say so. The slab is Ru100, with its lowest 50 atoms held, in a cell of 1.59 nm² by 25 Å, with a dipole correction. Its k-mesh is 2×2 shifted for structures and 3×3 shifted for energies, which are extrapolated from a Gaussian smearing of 0.2 eV. Each energy had a search for lower electronic states. rev-vdW-DF2's also tested for a magnet, and the other methods have spin only where it found one. Wavenumbers are with the slab held still, so by the reduced mass the stretch of a bond to one of its atoms is too low, by up to about half where that atom is much the lighter. Reactants and products are each at their lowest found, and apart, from runs that aren't among those timed here. Atoms count as bonded within 1.22 times the sum of their covalent radii plus 0.1 Å, and hollows of different stacking aren't told apart.", "search": "The learned potential PET-MAD began 18 scans and 40 guesses with the bonds half made, and refined the lowest, which it also tried at 24 other places. Another learned potential climbed from 32 copies of the lowest tops. DFT tried 3 of the lowest paths, and a lower one may exist. Moves between sites and conformers are taken to be faster than the step. One calculator jumped between all these structures, which is the likely cause of any warning on its trajectory's energy.", "known_errors": ["Against 15 barriers of small molecules on Ru, Rh, Ir and NiAl, derived from measurements (three are those of functionals that match molecular beams, one of them RPBE), the mean absolute error was 0.41 eV (46% of the mean size) in rev-vdW-DF2, 0.50 (55%) in r²SCAN+rVV10, 0.35 (39%) in optB88-vdW and 0.16 (18%) in RPBE. On average rev-vdW-DF2 put the 7 from the gas 0.56 eV (77%) too low, the 5 splittings on the surface 0.29 eV (31%) too low and the 3 recombinations 0.28 eV (22%) too high. In rev-vdW-DF2, 29 differences between them of over 0.2 eV (0.87 on average) were 58% off, and 86% had the right sign. So rev-vdW-DF2 missed our pass mark (0.2 eV and 25%, with differences under 50% off and 85% right in sign). RPBE met it. Trends between faces are barely tested. No measured case had a halogen, a precursor or a large ligand, or was on Mo or a silicide.", "In all 26 whole reactions that were checked against tabulated enthalpies (of metal halides, carbonyls and RuO₄), all four methods put the way from the gaseous precursor to the film too far uphill, by a mean 1.6 to 1.9 eV a molecule (47% to 57% of the mean size). Their spread doesn't show this error, and how it's shared among the steps is unknown.", "A random 162 steps were searched again on PET-MAD alone, about three times as hard and from another seed. In rev-vdW-DF2 its top was over 0.1 eV lower (about 14% of a typical barrier) in 24, and that much higher in 11. Only 10 of the lower ones were converged saddles that lead to the products, and those were at most 0.5 eV lower.", "As a test of the program alone, VASP made r²SCAN+rVV10 single points on the same structures for 1099 steps of smaller fragments without spin. Its barriers differed from our DFT code's by a mean 0.004 eV (0.6% of their mean size), and by at most 0.03."], "outcome": "The top is a saddle that was converged on DFT's forces, with a negative curvature along its mode. DFT relaxations from its two sides gave the structures before and after it. Those could stop at 0.05 eV/Å, so either may be a shelf and no true minimum.", "top_above_the_reactants_eV": {"rev-vdW-DF2": 0.15, "r²SCAN+rVV10": 0.17, "optB88-vdW": 0.14, "RPBE": 0.21, "range": "0.07 eV, 42% of their mean size (0.03 eV without RPBE)"}, "reaction_energy_eV": {"rev-vdW-DF2": -0.56, "r²SCAN+rVV10": -0.6, "optB88-vdW": -0.57, "RPBE": -0.48, "range": "0.12 eV, 22% of their mean size (0.04 eV without RPBE)", "signs": "agree"}, "rates": {"about": "By transition-state theory, at kT/h over the highest in free energy of the top and the two sides, with no tunnelling, diffusion or count of equivalent paths. Where two fragments meet, a constant is per site, and is to be multiplied by both coverages. The adsorbate's atoms vibrate harmonically on a rigid slab, with imaginary modes and those under 50 cm⁻¹ raised to that, which understates the entropy of what is loosely bound.", "°C": [200, 300, 400], "forward": {"rev-vdW-DF2_zero_point_change_to_the_top_eV": -0.04, "rev-vdW-DF2_prefactor_over_the_top_at_300_°C_per_s": "5.9e+12", "log10_rate_constant_per_s": {"rev-vdW-DF2": [11.5, 11.8, 12.0], "r²SCAN+rVV10": [11.3, 11.6, 11.8], "optB88-vdW": [11.6, 11.9, 12.0], "RPBE": [10.9, 11.2, 11.5], "range": [0.7, 0.7, 0.5], "range_without_RPBE": [0.3, 0.3, 0.2]}}, "backward": {"rev-vdW-DF2_zero_point_change_to_the_top_eV": -0.01, "rev-vdW-DF2_prefactor_over_the_top_at_300_°C_per_s": "2.7e+12", "log10_rate_constant_per_s": {"rev-vdW-DF2": [4.9, 6.2, 7.2], "r²SCAN+rVV10": [4.3, 5.7, 6.7], "optB88-vdW": [4.9, 6.2, 7.2], "RPBE": [5.2, 6.5, 7.4], "range": [0.9, 0.8, 0.7], "range_without_RPBE": [0.6, 0.5, 0.5]}}}, "in_rev-vdW-DF2": {"apart": {"RuO(PhEt)*": "Ru to 3 Ru; O to 3 Ru", "Ru(PhEt)*": "Ru to 3 Ru", "O*": "O to 3 Ru"}, "along_the_path": {"before": {"eV_against_the_top_on_the_structures_mesh": -0.12, "parting_Ru1–O20_Å": 2.03, "bonded": "Ru to 3 Ru; O to 3 Ru"}, "top": {"eV_against_the_top_on_the_structures_mesh": 0.0, "parting_Ru1–O20_Å": 2.47, "bonded": "Ru to 3 Ru; O to 3 Ru"}, "after": {"eV_against_the_top_on_the_structures_mesh": -0.54, "parting_Ru1–O20_Å": 3.45, "bonded": "Ru to 4 Ru; O to 3 Ru"}}, "at_the_top": {"bonds_to_the_slab_Å": {"Ru1–Ru(s)": [2.52, 2.58, 2.87], "O20–Ru(s)": [2.01, 2.02, 2.08]}, "own_bonds_Å": {"C2–C6": 1.52, "Ru1–C9": 2.29, "C6–C9": 1.51, "Ru1–C10": 2.18, "C9–C10": 1.43, "Ru1–C12": 2.17, "C10–C12": 1.43, "Ru1–C14": 2.24, "C12–C14": 1.42, "Ru1–C16": 2.23, "C14–C16": 1.42, "Ru1–C18": 2.27, "C9–C18": 1.42, "C16–C18": 1.43}, "bader_charge_e": -0.45, "bader_charges_e": {"Ru1": 0.45, "C2": 0.02, "C6": 0.06, "C9": -0.04, "C10": -0.1, "C12": -0.08, "C14": -0.06, "C16": -0.08, "C18": -0.08, "O20": -0.91}, "work_function_eV": {"clean": 5.29, "with_it": 4.3}, "d_band_centre_of_the_bonded_atoms_when_clean_eV": -1.46, "largest_move_of_a_slab_atom_Å": 0.12, "wavenumbers_cm-1": "91i 16 44 53 68 87 129 158 215 227 261 302 305 349 377 400 408 447 457 529 586 603 743 749 798 856 871 909 925 961 974 998 1006 1054 1063 1121 1137 1165 1241 1270 1320 1358 1366 1384 1406 1432 1435 1446 1471 1488 2866 2911 2921 2984 3017 3061 3070 3091 3108 3111", "structure_Å": "Ru1 0.00 0.00 2.11; C2 1.46 -3.48 3.75; H3 1.99 -3.20 4.67; H4 1.52 -4.57 3.64; H5 1.99 -3.03 2.89; C6 0.00 -3.03 3.76; H7 -0.53 -3.44 2.88; H8 -0.52 -3.47 4.64; C9 -0.23 -1.54 3.78; C10 -1.49 -1.01 3.34; H11 -2.26 -1.70 2.97; C12 -1.75 0.39 3.33; H13 -2.72 0.76 2.97; C14 -0.75 1.31 3.77; H15 -0.93 2.38 3.72; C16 0.52 0.80 4.13; H17 1.33 1.49 4.35; C18 0.77 -0.61 4.15; H19 1.78 -0.95 4.38; O20 2.30 -0.27 1.27; Ru(s) -1.67 -1.07 0.04; Ru(s) -0.38 1.37 0.03; Ru(s) 0.99 -1.13 0.02; Ru(s) 2.36 1.36 0.09; Ru(s) 3.79 -1.10 0.08"}}, "notes": ["Whatever has over nine atoms other than H is in a wider cell than the rest. Each energy is taken against its own cell's clean slab."], "run_times": ["a search for a fragment's poses with the learned potential PET-MAD (120 atoms): 329 s on 16 vCPUs (AMD EPYC).", "a search for a step's saddles with the learned potential PET-MAD (120 atoms): 1,443 s on 16 vCPUs (Intel Xeon).", "rev-vdW-DF2 search for a saddle and its ends in our DFT code, with the learned potential PET-MAD choosing the steps, 2 runs (120 atoms): 1,049 to 1,158 s each on 16 vCPUs (AMD EPYC).", "rev-vdW-DF2 relaxation of a slab in our DFT code (100 atoms): 82 s on 16 vCPUs (AMD EPYC).", "rev-vdW-DF2 single point on a slab in our DFT code, with a search for lower electronic states, 3 runs (100 to 120 atoms): 47 to 840 s each on 16 vCPUs (AMD EPYC).", "r²SCAN+rVV10 single point on a slab in our DFT code, with a search for lower electronic states, 2 runs (100 to 120 atoms): 266 to 427 s each on 16 vCPUs (AMD EPYC).", "optB88-vdW single point on a slab in our DFT code, with a search for lower electronic states, 2 runs (100 to 120 atoms): 78 to 110 s each on 16 vCPUs (AMD EPYC).", "RPBE single point on a slab in our DFT code, with a search for lower electronic states, 2 runs (100 to 120 atoms): 54 to 129 s each on 16 vCPUs (AMD EPYC).", "searches for saddles and their ends with a learned potential, and not DFT (120 atoms): 19 s on one shared H100.", "rev-vdW-DF2 force constants of an adsorbate by finite differences in our DFT code, 4 runs (120 atoms): 876 to 1,181 s each on 16 vCPUs (AMD EPYC)."]}